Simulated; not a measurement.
{"formula": "ZnMoO4", "space_group": "P2/c", "property": "quasiparticle band gap", "method": {"name": "G₀W₀ from r²SCAN, without phonons or spin–orbit coupling, but for the values that name the coupling", "program": "dft", "known_error": "In our tests on 47 oxides of early transition metals, G₀W₀ from r²SCAN was nearly always too wide: by 0.3 eV on average against ten band gaps, and by 1.2 against 37 edges of absorption. With Ti, V or Cr that is probably partly because our basis is incomplete."}, "notes": ["G₀W₀ from r²SCAN falls short by 0.4 eV in AgI, 0.5 in ZnO and, at worst, 1.35 in CdF₂.", "For the gap with spin–orbit coupling, each band edge is moved as the coupling moves it in r²SCAN.", "Excitons absorb light below this gap: by some tens of meV in a covalent semiconductor, by up to several tenths of an eV in an oxide, and by 1 to 4 eV where molecular ions or separate groups, such as NO₂⁻ or VO₄³⁻, hold them.", "The DFT code gives the quasiparticle levels, and our own scripts extrapolate them in plane waves and k-points and interpolate them onto a denser mesh of k-points.", "Coordinates of k are in the reciprocal axes of the conventional cell."], "caution": "Some of these results are doubtful; see the notes after them.", "structure": {"cell": {"a": 4.677, "b": 5.742, "c": 4.869, "beta": 90.12}, "sites": [["Zn", "2e", 0, 0.1873, 0.25], ["Mo", "2f", 0.5, 0.6898, 0.25], ["O", "4g", 0.2444, 0.1233, 0.5942], ["O", "4g", 0.2825, 0.3945, 0.0598]], "relaxed_in": "r²SCAN", "starting_structure": "a calculated one from the Materials Project"}, "values": {"band_gap_eV": 3.65, "gap_type": "direct, or nearly so", "valence_top_at": "zone-boundary point k = (0, 0.5, 0)", "conduction_bottom_at": "zone-boundary point k = (0, 0.5, 0)", "least_direct_gap_eV": 3.65, "numerical_error_eV": 0.07, "quasiparticle_weight_at_valence_top": 0.74, "quasiparticle_weight_at_conduction_bottom": 0.77, "gap_between_the_same_states_in_r²SCAN_eV": 2.56, "gap_between_the_same_states_with_bare_exchange_eV": 12.7, "band_gap_with_spin_orbit_eV": 3.65, "least_direct_gap_with_spin_orbit_eV": 3.65}, "measured": ["Measured: band gap 3.22 eV (wolframite).", "Measured: optical gap 3.17 eV (at an unstated temperature, by optical absorption, on a powder of microcrystals)."], "ground_state": {"method": "r²SCAN", "program": "dft", "energy_above_hull_meV_per_atom": 0, "band_gap_eV": 2.53, "magnetic_order": "none"}, "notes_on_the_results": {"notes": ["Other k-points, in another valley or along a flat band, lie so near an edge in energy that whether the gap is direct is too close to tell. Taken at face value, the valence band is about as high at a point near k = (0.06, 0.13, −0.22) as at the zone-boundary point k = (0, 0.5, 0).", "In r²SCAN the valence-band top is at a point near k = (0.03, 0.1, −0.25), where G₀W₀'s band is too near its own top to tell which is higher.", "On 48 k-points, with the screening and the empty bands cut off at 100 eV, G₀W₀'s gap is an unconverged 3.65 eV. Extrapolating the mesh, from 32 and 48 points, changes that by −0.03 eV. Extrapolating the basis, by runs with harder PAW files and cutoffs of up to 260 eV on a coarser mesh, and by a remainder that is fitted to higher cutoffs in small cells, changes it by +0.03 eV. The numerical error is about ±0.07 eV, mostly from the basis.", "Spin–orbit coupling changes r²SCAN's gap by under 0.02 eV."]}, "run_times": {"this_property": ["G₀W₀@r²SCAN quasiparticle energies with their ground state, 5 runs (12 atoms): from 8 s (4 k-points, 347 bands, 100 eV screening cutoff) to 50 s (4 k-points, 1,303 bands, 260 eV screening cutoff) on 4 vCPUs (AMD EPYC), summing to 2.1 min.", "G₀W₀@r²SCAN quasiparticle energies with their ground state (12 atoms, 48 k-points, 347 bands, 100 eV screening cutoff): 13 s on 16 vCPUs (AMD EPYC).", "r²SCAN single point with band energies, 2 runs (12 atoms, 72 k-points): 6 s (bands at 2 k-points) and 7 s (bands at 20 k-points) on 4 vCPUs (Intel Xeon).", "r²SCAN+SOC single point with band energies (12 atoms, 72 k-points, with a search for the band edges over many further k-points): 19 s on 4 vCPUs (Intel Xeon 6975P-C).", "Together these used 14 vCPU-minutes."]}}